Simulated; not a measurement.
{"formula": "TiNb2Te4", "space_group": "C2/m", "property": "electric field gradients and quadrupole couplings", "method": {"name": "r²SCAN", "program": "dft", "known_error": "In our tests on 74 crystals, none a known magnet or with a U, 83 quadrupole couplings lay typically 10% from the measured ones, but small ones can be far off, and in four salts with nearly degenerate d orbitals Fe's Mössbauer splittings were mostly 1.6 to 3 times too large."}, "notes": ["The gradients are for atoms at rest. Vzz is the tensor's principal value of largest size. A coupling is the size of eQVzz/h, for the isotope's tabulated quadrupole moment Q (Stone, IAEA, INDC(NDS)-0833, 2021). A site's number counts its element's sites in the structure's order.", "Spin–orbit coupling is left out, which can move the gradients at and beside Te. In our tests it moved some heavy elements' by next to nothing, and Bi's in Bi₂Se₃ by over half.", "The gradients are those of the magnetic state, whose order, uneven filling of the orbitals or slight distortion can give a site a gradient or an asymmetry that the structure's symmetry forbids. Where it makes a site's atoms differ, the largest is given. An NQR line leaves out the hyperfine field of that order, which would split it.", "The remaining notes are on the crystal's structure and ground state.", "r²SCAN can give a metal moments that are too large, or that the real one lacks, and can choose the wrong order."], "caution": "Some of these results are doubtful; see the notes after them.", "values": {"sites": {"Ti": {"Vzz_1e21_V_per_m2": -2.87, "asymmetry": 0.32, "isotope": "49Ti", "quadrupole_coupling_size_MHz": 17.1, "highest_NQR_line_MHz": 3.63}, "Nb": {"Vzz_1e21_V_per_m2": -2.85, "asymmetry": 0.38, "Vzz_axis": "towards a neighbouring Te", "isotope": "93Nb", "quadrupole_coupling_size_MHz": 22.0, "highest_NQR_line_MHz": 3.63}, "Te1": {"Vzz_1e21_V_per_m2": -2.23, "asymmetry": 0.77}, "Te2": {"Vzz_1e21_V_per_m2": -3.98, "asymmetry": 0.41}}}, "structure": {"cell": {"a": 15.021, "b": 3.722, "c": 6.815, "beta": 114.99}, "sites": [["Ti", "2a", 0, 0, 0], ["Nb", "4i", 0.2557, 0, 0.3291], ["Te", "4i", 0.1016, 0, 0.4476], ["Te", "4i", 0.3593, 0, 0.0224]], "relaxed_in": "r²SCAN", "starting_structure": "a calculated one from the Alexandria database"}, "ground_state": {"method": "r²SCAN", "program": "dft", "energy_above_hull_meV_per_atom": 5, "magnetic_order": "ferromagnetic", "kind_of_order_is_decided_in_this_method": false}, "notes_on_the_results": {"notes": ["By Löwdin's projections, Nb's d orbitals hold 4.38 electrons, and dxy + dx²−y² − (dxz + dyz)/2 − dz² is −0.22, with z along the axis of Vzz. These counts move charge from anions to cations, so they compare only between sites with like neighbours, and to about 0.03 electron. A positive imbalance makes Vzz more positive, but uneven p orbitals, which aren't counted, often outweigh it.", "At Ti, Te1 and Te2, a coarser mesh of k-points may change the gradient by up to a quarter, or by 0.04 × 10²¹ V/m² where it is small.", "The remaining notes are on the crystal's structure and ground state.", "The magnetic order is undecided, since the lowest states are too close to rank with confidence."]}, "run_times": {"this_property": ["r²SCAN single point with electric field gradients, 2 runs (7 atoms, spin-polarised): 74 s (1,080 k-points) and 2.2 min (2,304 k-points) on 16 vCPUs (AMD EPYC).", "r²SCAN single point (7 atoms, 640 k-points, spin-polarised): 43 s on 16 vCPUs (AMD EPYC).", "Together these used 67 vCPU-minutes."]}}